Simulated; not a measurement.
{"fragment": "CH2CHCCH", "formula": "C4H4", "face": "Ru(10-15)", "about": "Part of a network of reactions for the thermal atomic layer deposition of Ru on itself. The slab was cut from the crystal at rev-vdW-DF2's lattice (a = 2.711, c = 4.276 Å), and is 7.2 Å thick, with its lowest 50% of atoms held. It has narrow (0001) terraces, between steps of both close-packed sorts. In rev-vdW-DF2's tests of this slab with Cl, CO and an adatom, a finer k-mesh than the energies' moved an energy of adsorption by up to 0.01 eV (0.6%), a wider cell (where the site was the same) by 0.01 eV (0.6%), and more held layers by 0.13 eV (7.0%), where the percentages are of those energies' mean size.", "method": "Plane-wave PAW DFT. rev-vdW-DF2 made the structures and vibrations, from starts that learned potentials proposed, and r²SCAN+rVV10, optB88-vdW and RPBE are single points on those structures. optB88-vdW is close kin to rev-vdW-DF2, so their agreement shows little, and RPBE has no dispersion, so it binds large fragments too weakly. A star marks what is adsorbed. Each fragment is alone in its cell on a clean face, where a film that grows is crowded and rough. Energies are electronic, with no zero-point energy unless they say so. The slab is Ru80, with its lowest 40 atoms held, in a cell of 1.35 nm² by 22.5 Å, with a dipole correction. Its k-mesh is 2×2 shifted for structures and 3×3 for energies, which are extrapolated from a Gaussian smearing of 0.2 eV. Each energy had a search for lower electronic states. rev-vdW-DF2's also tested for a magnet, and the other methods have spin only where it found one. Free molecules and solids were relaxed in rev-vdW-DF2 too, in cells and meshes of their own, and each method has one cutoff for them and the slab. Atoms count as bonded within 1.22 times the sum of their covalent radii plus 0.1 Å, and hollows of different stacking aren't told apart. Wavenumbers are with the slab held still, so by the reduced mass the stretch of a bond to one of its atoms is too low, by up to about half where that atom is much the lighter.", "search": "The learned potential PET-MAD relaxed 112 starts, which were made by docking it at random sites. It then tried 64 changes to the lowest. Another learned potential relaxed 144 more starts. DFT relaxed 5 of the proposed structures.", "known_errors": ["Against 9 binding energies of H, O and small molecules on Ru, Rh and Ir, derived from measurements, the mean absolute error was 0.33 eV (29% of the mean size) in rev-vdW-DF2, 0.49 (43%) in r²SCAN+rVV10, 0.33 (29%) in optB88-vdW and 0.29 (25%) in RPBE. In rev-vdW-DF2, all of them were too strong. RPBE's error is mostly that of NH₃ and two alkanes, which it binds too weakly or not at all. In rev-vdW-DF2, 7 differences between them of over 0.2 eV (0.61 on average) were 25% off, and 100% had the right sign. So rev-vdW-DF2 missed our pass mark (0.2 eV and 25%, with differences under 50% off and 85% right in sign). Trends between faces are barely tested. No measured case had a halogen, a precursor or a large ligand, or was on Mo or a compound.", "A random 75 early fragments were searched again, about three times as hard and from another seed. In rev-vdW-DF2 that found a state over 0.1 eV lower (3% of a mean formation energy) in 6 of them, by at most 0.8 eV. The larger ones among them had had about 50 to 65 starts on PET-MAD, where later ones have 112."], "adsorption_energy_eV": {"reaction": "CH2CHCCH(g) → CH2CHCCH*", "rev-vdW-DF2": -4.18, "r²SCAN+rVV10": -4.6, "optB88-vdW": -3.95, "RPBE": -2.79, "range": "1.81 eV, 47% of their mean size (0.65 eV without RPBE)", "signs": "agree"}, "formation_energy_eV": {"reaction": "4 CH4(g) → CH2CHCCH* + 6 H2(g)", "rev-vdW-DF2": 2.72, "r²SCAN+rVV10": 3.03, "optB88-vdW": 2.85, "RPBE": 4.33, "range": "1.61 eV, 50% of their mean size (0.31 eV without RPBE)", "signs": "agree"}, "desorption": {"about": "Whole, by detailed balance with an ideal gas, assuming that every collision sticks with no barrier, on 15 sites a nm². It may react sooner. The adsorbate's atoms vibrate harmonically on a rigid slab, with imaginary modes and those under 50 cm⁻¹ raised to that, which understates the entropy of what is loosely bound.", "°C": [200, 300, 400], "rev-vdW-DF2_zero_point_change_on_adsorbing_eV": 0.0, "free_energy_of_adsorption_at_10_Pa_eV": {"rev-vdW-DF2": [-2.78, -2.48, -2.18], "r²SCAN+rVV10": [-3.19, -2.89, -2.59], "optB88-vdW": [-2.54, -2.24, -1.95], "RPBE": [-1.39, -1.09, -0.79]}, "log10_rate_constant_per_s": {"rev-vdW-DF2": [-25.5, -17.8, -12.4], "r²SCAN+rVV10": [-29.9, -21.4, -15.4], "optB88-vdW": [-23.0, -15.7, -10.6], "RPBE": [-10.7, -5.6, -1.9], "range": [19.2, 15.8, 13.5], "range_without_RPBE": [6.9, 5.7, 4.8]}}, "in_rev-vdW-DF2": {"bonded": "C to 2 Ru (×2); C to 1 Ru (×2)", "bonds_to_the_slab_Å": {"C1–Ru(s)": [2.1, 2.15], "C3–Ru(s)": [2.1, 2.19], "C4–Ru(s)": [2.17], "C6–Ru(s)": [2.25]}, "own_bonds_Å": {"C1–H2": 1.1, "C1–C3": 1.44, "C3–C4": 1.44, "C4–H5": 1.1, "C4–C6": 1.45, "C6–H7": 1.11, "C6–H8": 1.1}, "bader_charge_e": -0.76, "bader_charges_e": {"C1": -0.33, "H2": 0.05, "C3": -0.28, "C4": -0.11, "H5": 0.04, "C6": -0.21, "H7": 0.05, "H8": 0.03}, "work_function_eV": {"clean": 4.87, "with_it": 4.57}, "d_band_centre_of_the_bonded_atoms_when_clean_eV": -1.4, "largest_move_of_a_slab_atom_Å": 0.1, "wavenumbers_cm-1": "97 187 266 315 333 400 435 477 567 613 691 785 894 914 1038 1095 1119 1215 1341 1361 2801 2956 2989 3011", "poses_and_their_eV_above_it_on_the_structures_mesh": [["C to 2 Ru (×2); C to 1 Ru (×2)", 0.0], ["C to 3 Ru; H to 1 Ru; C to 2 Ru; C to 1 Ru (×2)", 0.09], ["C to 3 Ru (×2); C to 1 Ru; C to 2 Ru", 0.16], ["C to 3 Ru (×2); C to 1 Ru; C to 2 Ru; H to 1 Ru", 0.23]], "structure_Å": "C1 0.00 0.00 0.55; H2 -0.31 -0.56 1.44; C3 -0.04 1.44 0.53; C4 0.47 2.31 1.55; H5 0.88 1.84 2.45; C6 0.45 3.76 1.49; H7 -0.49 4.19 1.11; H8 0.82 4.25 2.41; Ru(s) -0.24 -0.68 -1.43; Ru(s) 2.00 -0.42 -0.13; Ru(s) -0.52 2.04 -1.43; Ru(s) 1.86 2.32 -0.12; Ru(s) 1.50 4.97 -0.09"}, "run_times": ["a search for a fragment's poses with the learned potential PET-MAD (88 atoms): 564 s on 16 vCPUs (AMD EPYC).", "relaxations with a learned potential, and not DFT (88 atoms): 20 s on one shared H100.", "rev-vdW-DF2 relaxation of a slab, 6 runs (80 to 88 atoms): 45 to 479 s each on 16 vCPUs (AMD EPYC, Intel Xeon).", "rev-vdW-DF2 single point on a slab, with a search for lower electronic states, 4 runs (80 to 88 atoms): 29 to 849 s each on 16 vCPUs (AMD EPYC, Intel Xeon).", "r²SCAN+rVV10 single point on a slab, with a search for lower electronic states, 2 runs (80 to 88 atoms): 156 to 451 s each on 16 vCPUs (AMD EPYC, Intel Xeon).", "optB88-vdW single point on a slab, with a search for lower electronic states, 2 runs (80 to 88 atoms): 54 to 182 s each on 16 vCPUs (AMD EPYC, Intel Xeon).", "RPBE single point on a slab, with a search for lower electronic states, 2 runs (80 to 88 atoms): 37 to 51 s each on 16 vCPUs (AMD EPYC).", "rev-vdW-DF2 force constants of an adsorbate by finite differences in the DFT code, 2 runs (88 atoms): 1,249 to 1,503 s each on 16 vCPUs (Intel Xeon)."]}